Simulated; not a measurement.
{"formula": "LaUTiO6", "space_group": "P-31c", "property": "effective masses", "method": {"name": "r²SCAN+U without spin–orbit coupling or phonons, as the bare bands' conductivity masses, averaged over each edge's carriers at 300 K", "program": "The DFT code and BoltzTraP2 26.3.1"}, "notes": ["A carrier's mass is the harmonic mean over directions.", "The distance to the next band is the least at one k-point, among the states within 0.1 eV of the edge.", "A density-of-states mass is that of one band with both spins which would hold as many carriers.", "The moments are held in their order, which a real crystal may have lost at 300 K. Another order, even of nearly the same energy, can halve or double a heavy mass.", "Values are capped at 50 mₑ. A heavier mass is only rough, and the interpolation's noise can make it far too light.", "These masses can depend strongly on the U, and with the same U two codes differed by a quarter in one of our tests. Real carriers in such a crystal may hop as small polarons, which are left out.", "In reality an actinide's 5f bands are much changed by spin–orbit coupling and by correlation, which are left out, so the figures for any edge that is made of them are only a rough guide.", "Coordinates of k are in the reciprocal axes of the conventional cell.", "The remaining notes are on the crystal's structure and ground state.", "The ground state's moments on uranium are the spins alone, without the orbital moments that spin–orbit coupling brings. The real moments on uranium, and their order, may be quite different, or they may vanish.", "In our tests on UO₂, CeO₂ and CeF₃, the gap in r²SCAN+U was about 1 to 3 eV too narrow (against the measured gaps in Chen and Kaltsoyannis, J. Phys. Chem. C 126, 11426, 2022; Lukens et al., Chemical Science, 2023; and Itoh et al., Journal of Luminescence, 2009).", "With spin–orbit coupling a gap in r²SCAN+U is usually too narrow, so it needn't be nearer the real one than the gap without.", "r²SCAN+U can choose the wrong magnetic order, or give one to a crystal that really has none."], "caution": "Some of these results are doubtful; see the notes after them.", "structure": {"cell": {"a": 5.494, "c": 10.098}, "sites": [["La", "2b", 0, 0, 0], ["U", "2c", "1/3", "2/3", 0.25], ["Ti", "2d", "2/3", "1/3", 0.25], ["O", "12i", 0.023, 0.3753, 0.6427]], "relaxed_in": "r²SCAN+U (U = 1 eV on uranium and 1.4 eV on Ti)", "starting_structure": "a calculated one from the Alexandria database"}, "values": {"electron_mass_mₑ": 9.4, "electron_masses_by_direction_mₑ": {"in the ab plane": 6.7, "along c": "over 50"}, "electron_density_of_states_mass_mₑ": 16, "effective_density_of_conduction_states_at_300_K_per_cm3": 1.7e+21, "conduction_bottom_at": "near k = (0.29, 0, 0)", "distance_to_the_next_conduction_band_of_its_spin_eV": 0.0, "distance_to_the_conduction_bottom_of_the_other_spin_eV": 0.18, "hole_mass_mₑ": "over 50", "hole_masses_by_direction_mₑ": {"in the ab plane": "over 50", "along c": 48}, "hole_density_of_states_mass_mₑ": 30, "effective_density_of_valence_states_at_300_K_per_cm3": 4.2e+21, "valence_top_at": "M", "distance_to_the_next_valence_band_of_its_spin_eV": 0.0, "distance_to_the_valence_top_of_the_other_spin_eV": 1.2}, "ground_state": {"method": "r²SCAN+U", "program": "dft", "energy_above_hull_meV_per_atom": 59, "magnetic_order": "ferromagnetic", "kind_of_order_is_decided_in_this_method": false}, "notes_on_the_results": {"notes": ["Electrons, whose edge lies at a point near k = (0.29, 0, 0): 6.67 mₑ in the ab plane and 57 along c, with a harmonic mean of 9.44. Their density-of-states mass, that of one band with both spins which would hold as many carriers as all their valleys do, is 16.4 mₑ. At the edge's own wavevector, the next band of its spin lies 0.04 eV higher. Among the states within 0.1 eV of the edge, that vertical distance falls to zero. The other spin's edge lies about 0.18 eV higher.", "The valence band comes within 0.02 eV of its top at a point near k = (0.29, 0, 0) too.", "Holes, whose edge lies at M: 100 mₑ in the ab plane and 48.5 along c, with a harmonic mean of 74. Their band comes within 0.02 eV of that edge at a point near k = (0.29, 0, 0), where the gap counts as direct. Their density-of-states mass, that of one band with both spins which would hold as many carriers as all their valleys do, is 30.5 mₑ. At the edge's own wavevector, the next band of its spin lies 0.01 eV lower. Among the states within 0.1 eV of the edge, that vertical distance falls to zero. The other spin's edge lies about 1.20 eV lower.", "The remaining notes are on the crystal's structure and ground state.", "The magnetic order is undecided, since the lowest states are too close to rank with confidence."], "on_the_method": {"known_error": "We have no test on magnets or on bands as narrow as its electrons' and holes', whose masses depend strongly on the functional and the U, and whose real carriers often hop as small polarons."}}, "run_times": {"this_property": ["r²SCAN+U single point with band energies, 6 runs (18 atoms, 196 k-points, spin-polarised): from 24 s (bands at 6 k-points) to 2.5 min (bands at 320 k-points) on 16 vCPUs (Intel Xeon), summing to 6.9 min.", "BoltzTraP2, band interpolation and Boltzmann transport (18 atoms, 14 bands, 195 irreducible k-points): 9 s on 4 vCPUs (AMD EPYC).", "Together these used 1.9 vCPU-hours."]}}